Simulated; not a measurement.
{"formula": "Fe3Ir", "space_group": "Immm", "property": "optical response and colour of a metal", "method": {"name": "r²SCAN", "program": "dft", "known_error": "In our tests on 21 metals, its reflectance near 633 nm missed the measured one by 4 percentage points in the median, but by 19 to 28 in copper, TiN and AuAl₂, and in an earlier test by 38 in VN."}, "notes": ["The spectrum is that of independent particles, without local fields or spin–orbit coupling. The free electrons' damping isn't calculated, but taken as 0.1 eV. The transitions between bands are smeared by 0.1 eV, and their lifetimes, which would smooth peaks and dips, are left out.", "A reflectance is a flat surface's at normal incidence, and the colour is that of its mirror reflection in daylight. They and ε are means over polarisations. The film is free-standing and has that mean ε, and the sunlight is AM1.5G. The sphere is far smaller than the wavelength, and a value for a range is a mean over photon energy. The dip is the lowest clear local minimum from 390 to 750 nm, and its place is only rough.", "These are the figures of the magnetic order that is given, and can change much with that order. The plasma energy and colour can be far off if the moments are false.", "The lowest plasmon is taken as the first energy at which ε₁ rises through zero with an ε₂ under 2, or under 5 if that zero is sharp. The strongest peak of energy loss can lie far higher. Over 8 eV ε₁ often grazes zero, so the plasmon can be many eV wide, and another zero could have counted. Its energy hasn't been tested against measurement.", "The remaining notes are on the crystal's structure and ground state.", "r²SCAN puts the magnetic metals Cr, Fe and Co too low in energy beside many of their compounds, so one that has been made can seem unstable, most of all where that element is among its competing phases.", "The magnetic orders were compared without spin–orbit coupling, which is strong on Ir, and can change which is lowest.", "r²SCAN can give a metal moments that are too large, or that the real one lacks, and can choose the wrong order."], "values": {"unscreened_plasma_energy_of_free_electrons_eV": 5.32, "least_unscreened_plasma_energy_over_polarisations_eV": 5.05, "polarisation_of_plasmon_and_onset": "none, as they are those of the mean ε", "lowest_plasmon_eV": 15.4, "interband_onset_eV": null, "reflectance_percent": {"450 nm": 51, "550 nm": 54, "633 nm": 56, "650 nm": 56}, "permittivity_at_633_nm": {"ε1": -1.2, "ε2": 22}, "dip_in_reflectance": {"wavelength_nm": 390, "reflectance_percent": 50}, "interband_ε2": {"0.5 eV": 52, "0.75 eV": 43, "1 eV": 35, "1.25 eV": 32, "1.5 eV": 27, "2 eV": 21, "3 eV": 17, "5 eV": 7.8}, "plasmonic_quality_−ε1/ε2_at_633_nm": 0.06, "colour_CIELAB": {"L*": 79, "a*": 1, "b*": 3, "C*": 3}, "sunlight_absorbed_by_an_opaque_piece_percent": 39, "daylight_through_a_10_nm_film_percent": 22, "width_of_hyperbolic_range_eV": 0.0, "absorption_of_a_small_sphere_in_water_um2_per_um3": {"400 to 700 nm": 13, "700 to 1350 nm": 4.8}, "mean_interband_ε2_from_800_to_2500_nm": 37}, "structure": {"cell": {"a": 2.918, "b": 4.172, "c": 8.342}, "sites": [["Fe", "2a", 0, 0, 0], ["Fe", "4j", 0.5, 0, 0.2464], ["Ir", "2c", 0.5, 0.5, 0]], "relaxed_in": "r²SCAN", "starting_structure": "a calculated one from the Alexandria database"}, "ground_state": {"method": "r²SCAN", "program": "dft", "energy_above_hull_meV_per_atom": 7, "magnetic_order": "ferromagnetic"}, "notes_on_the_results": {"notes": ["The free electrons' plasma energy is 5.32 eV (5.3 along a, 5.6 along b and 5.1 along c). The mean ε₁ first rises through zero at 2.33 eV, but with an ε₂ of 19 that is too damped to count as a plasmon. The lowest zero that is sharp, or has little loss, is the plasmon at 15.40 eV.", "The mean ε₂ of the transitions between bands is already over 1 at 0.3 eV, the lowest energy that is looked at, so no onset is given. A clear window, in which it stays under 1 just above the plasmon, is looked for only where the plasmon lies under 5 eV.", "At 633 nm, by axis, ε is −2.5 + 23i along a, 0.37 + 22i along b and −1.5 + 20i along c. Depending on the polarisation, it reflects 58% along a, 55% along b and 55% along c, a contrast of 3 points.", "The absorption of a small sphere of it in water has no strong, clear peak between 0.5 and 5 eV, but rises to 68 μm² per μm³ by 5 eV. The sphere's plasmon needs ε₁ near −3.5 and a small ε₂.", "From 2.22 eV to 3.45 eV, ε₁ is negative for one polarisation and positive for another, and that is the widest of several such stretches. But to count as hyperbolic it has to be larger in size than ε₂ in both, and no such range is 0.05 eV wide. Within that stretch it comes nearest at 3.08 eV, where ε is 1.6 + 17i along a, −1.4 + 17i along b and 2.8 + 17i along c.", "The remaining notes are on the crystal's structure and ground state.", "The crystal lies 7 meV per atom above another structure of this formula, one built by analogy with a form of Fe₃Co, in space group P4/mmm."]}, "run_times": {"this_property": ["r²SCAN single point with independent-particle optics (4 atoms, 4,096 k-points, 37 empty bands, spin-polarised): 11 min on 16 vCPUs (AMD EPYC)."]}}